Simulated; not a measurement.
{"formula": "RbMgCl3·6H2O", "space_group": "C2/c", "property": "orbital make-up of the electronic states", "method": {"name": "r²SCAN, with Löwdin's projections of the states", "program": "our DFT code", "known_error": "In our tests on 61 crystals, our DFT code and VASP agreed within 0.05 eV on a centre and 1 point on a share nine times in ten, but another choice of orbitals often changes a share by 10 to 60% of itself, and typically moves a centre by 0.1 eV, or by 0.3 for an early metal's d and 0.7 for a metal's p."}, "notes": ["Our DFT code projects the states on free atoms' orbitals, made orthogonal by Löwdin's method, and our own script averages over energy, so counts and shares are approximate.", "A shell's centre is the mean energy of the middle 80% of its filled states, over all its element's atoms, and its marks are the means around their 10% and 90% points. Its count includes its share of the bonds, so a formally empty shell has one too.", "What a shell has below the lowest energy that is counted, as in the 2s bands of N, O and F, is left out, so its count can be short.", "Energies are from the valence-band top, and states are counted down to −12 eV, or −17 for Rb 4p. A shell may have gaps between its marks, so its centre is a mean and needn't be a level. Weight in a distant band can pull a mark far out, and the centre too.", "The shares of the highest filled and the lowest empty state are means over any states that are degenerate with them. Those within 0.3 eV can differ, since a flatter band nearby can outweigh that state.", "These states are calculated without spin–orbit coupling, which would split Rb 4p.", "The remaining notes are on the crystal's structure and ground state.", "The gap in r²SCAN is typically 20 to 30% too narrow, by our tests."], "caution": "Some of these results are doubtful; see the notes after them.", "structure": {"cell": {"a": 9.312, "b": 9.546, "c": 13.312, "beta": 90.13}, "sites": [["Rb", "4e", 0, 0.4989, 0.25], ["Mg", "4a", 0, 0, 0], ["O", "8f", 0.0888, 0.0112, 0.6413], ["O", "8f", 0.0938, 0.1879, 0.464], ["O", "8f", 0.1809, 0.1026, 0.9494], ["H", "8f", 0.0614, 0.2819, 0.4811], ["H", "8f", 0.1225, 0.0703, 0.1784], ["H", "8f", 0.135, 0.0923, 0.6717], ["H", "8f", 0.1529, 0.1983, 0.4043], ["H", "8f", 0.1951, 0.1528, 0.8865], ["H", "8f", 0.2237, 0.4212, 0.0259], ["Cl", "4b", 0, 0.5, 0], ["Cl", "8f", 0.2457, 0.2406, 0.254]], "relaxed_in": "r²SCAN", "starting_structure": "a calculated one from the Materials Project"}, "values": {"filled_shells": {"Rb 4p": {"electrons_per_atom": 6.0, "centre_eV": -8.08, "lower_mark_eV": -8.1, "upper_mark_eV": -8.0}, "O 2p": {"electrons_per_atom": 5.1, "centre_eV": -3.38, "lower_mark_eV": -6.7, "upper_mark_eV": -0.6}, "H 1s": {"electrons_per_atom": 0.4, "centre_eV": -6.19, "lower_mark_eV": -6.9, "upper_mark_eV": -2.8}, "Cl 3p": {"electrons_per_atom": 5.7, "centre_eV": -0.25, "lower_mark_eV": -0.9, "upper_mark_eV": -0.1}}, "shares_within_0.3_eV_of_the_valence_band_top_percent": {"Cl 3p": 86, "O 2p": 12, "H 1s": 1, "the rest": 1}, "shares_within_0.3_eV_of_the_conduction_band_bottom_percent": {"H 1s": 25, "O 2p": 2, "Cl 3p": 1, "the rest": 72}, "shares_of_the_highest_filled_state_percent": {"Cl 3p": 93, "O 2p": 5, "the rest": 1}, "shares_of_the_lowest_empty_state_percent": {"H 1s": 25, "O 2p": 1, "the rest": 74}}, "ground_state": {"method": "r²SCAN", "program": "our DFT code", "energy_above_hull_meV_per_atom": 0, "magnetic_order": "none"}, "notes_on_the_results": {"notes": ["The highest energy at which Rb 4p holds most of the states is −8.00 eV, and the next band begins 1.05 eV above that.", "The rest of the states lies in shells that aren't named, such as most elements' outer s, or in no orbital, as between the atoms. At the conduction-band bottom it is so large that the named shells are a poor description. Most metals' empty p shells aren't projected on, so their neighbours' counts and shares take in part of that weight.", "The remaining notes are on the crystal's structure and ground state.", "The crystal's relaxation began in space group P1 with 46 atoms in the primitive cell, and ended within 0.03 Å of the higher symmetry of space group C2/c."]}, "run_times": {"this_property": ["Our DFT code, r²SCAN single point with density of states (46 atoms, 48 k-points, 405-point k-mesh for the density of states): 3.4 min on 16 vCPUs (AMD EPYC)."]}}